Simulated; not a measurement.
{"material": "amorphous SiO₂/largely crystalline HfO₂ with an oxide layer of 75% Al and 25% Ba", "family": "dipole layers between amorphous silica and largely crystalline hafnia", "design": {"dopant": "Ba", "codopant": "Al", "share": 75}, "added_cations_1e14_per_cm2": {"Al": 5.44, "Ba": 1.81}, "method": "Learned potentials made this structure. NEP89 quenched the two films, and PET-MAD relaxed them, and then, with every mass set to 25 u, melted the middle of the stack at 5000 K, held it at 3200 K for 4.5 ps, cooled it to 1400 K in 9 ps and then to 100 K, and relaxed it. r²SCAN at 500 eV (PAW, Γ point, dipole correction) then relaxed it for up to 12 steps, towards 0.12 eV/Å. Atoms tagged 0 stayed where the potentials put them, and those tagged 2 moved as one body. The undoped stacks' and crystalline oxides' values were calculated beforehand in the DFT code, with the same PAW files. A threshold shift is the vacuum step of a blank, which is the same stack with a layer of HfO₂, less this stack's.", "check_against_measurements": "This method missed its check: for six elements, differences between mean shifts were 0.32 V off, where 0.25 was allowed and predicting no change gives 0.44. That supports a large change's direction, and not its size. The other quantities are unchecked. Measured with Al alone, in other stacks: +40 mV for each 10¹⁴/cm² (Suarez-Segovia et al., IEEE Electron Device Letters), and +0.12 V for 0.56 nm of its oxide (Zheng et al., IEEE Transactions on Electron Devices, 2022). No measured shift was compared for Ba.", "limits": "There is no silicon channel, gate metal or fixed charge, and the layer was put at the interface by hand. The potentials have no explicit long-range electrostatics. PET-MAD's energies favour large dipoles more than r²SCAN's do, so it probably exaggerates differences between layers. The slab's free faces can set its gap. The melt's height is fixed by an assumed volume for each oxide, which the added thickness mostly repeats.", "note": "This is one small glass. Its step scatters from glass to glass by 0.6 to 1.2 V, depending on the layer, so only the mean of many is a prediction. A state's shares are as the DFT code divides it among the atoms, and another division would give other shares.", "zero_of_the_shifts": "The blank only adds HfO₂ to HfO₂, which should shift nothing, yet its vacuum step lies 0.26 ± 0.05 V from that of the stack with no layer, for an unknown cause. So the zero of these shifts is unsure by about that much, and those from the blank were mostly more negative than the measured ones.", "threshold_shift_of_all_cells_V": {"mean": -0.43, "standard_error": 0.08, "cells": 127, "mean_from_the_stack_with_no_layer": -0.165}, "r2SCAN": {"vacuum_step_hafnia_less_silica_eV": -0.673, "slab_gap_eV": 4.327, "highest_filled_state_shares": {"O": 0.94, "Si": 0.0, "Hf": 0.03, "Al": 0.03, "Ba": 0.0}, "lowest_empty_state_shares": {"O": 0.43, "Si": 0.01, "Hf": 0.54, "Al": 0.01, "Ba": 0.01}, "threshold_shift_V": -0.742, "largest_force_left_eV_per_angstrom": 0.108, "dopants": {"Al": {"effective_coordination_number": 4.04, "oxygen_bond_angstrom": 1.793, "share_of_its_oxygens_on_Si": 0.32, "share_of_its_oxygens_on_Hf": 0.63}, "Ba": {"effective_coordination_number": 5.03, "oxygen_bond_angstrom": 2.668, "share_of_its_oxygens_on_Si": 0.33, "share_of_its_oxygens_on_Hf": 0.67}}, "Si_O_Si_bridges": 43, "oxygens_on_one_Si": 10, "O_O_bonds": 0}, "structure_from_the_learned_potentials": {"cell_angstrom": [10.5, 10.5, 29.0], "elements": "O O O O O Si Si O Si Si Si O Si Si O O O Si O Si Si O O Si Si Si O O O O O Si O O O O O O O O Si O O O Si O O O O O O O O Si O O O Si Si O Si Si Si O Si O Si O O O O O Hf O O O Hf O Hf O O O O O O O Hf O O O Hf Hf O O O O Hf O O O O O O Hf Hf O Hf O Hf O O Hf O O Hf Hf O O Hf O Hf O Hf O Hf O Hf O O Hf O Hf O O Hf O O O O O O O Hf Hf Al O O O O Al O Al Ba Al O O Ba O Al Al O O O", "tags": "1010110000001111001011010011000100110011101000010101110010110100101101102112222212121122122122212121111111122221112221122112111222121212212112111111111111111111111", "positions_angstrom": [[9.115, 7.726, 10.506], [6.463, 9.793, 5.428], [6.901, 7.853, 12.189], [7.145, 3.904, 5.808], [10.265, 5.624, 15.785], [9.328, 0.823, 9.194], [5.062, 9.721, 6.266], [4.737, 3.018, 6.352], [2.286, 0.317, 6.345], [1.471, 7.931, 7.614], [6.609, 5.971, 8.701], [3.157, 4.156, 8.082], [3.827, 5.028, 11.644], [7.488, 7.695, 10.709], [1.055, 8.103, 9.239], [3.258, 4.789, 13.14], [5.326, 6.929, 8.326], [5.747, 4.28, 6.543], [4.708, 6.369, 11.833], [3.699, 2.698, 7.541], [10.498, 8.624, 10.387], [4.562, 3.685, 11.018], [3.79, 0.089, 5.709], [3.552, 4.94, 14.744], [8.681, 3.822, 6.376], [6.807, 9.943, 8.695], [10.016, 10.131, 10.053], [4.442, 8.941, 12.048], [4.597, 8.189, 6.156], [6.177, 4.528, 8.094], [0.676, 4.201, 8.72], [3.977, 2.276, 10.318], [8.748, 3.639, 7.996], [8.982, 10.395, 5.488], [2.247, 10.282, 12.695], [6.964, 6.213, 10.237], [1.889, 9.407, 7.057], [8.011, 6.479, 7.98], [9.705, 2.211, 9.933], [7.68, 0.734, 9.185], [2.147, 4.112, 9.376], [4.516, 2.015, 8.76], [9.278, 4.164, 17.994], [9.978, 0.842, 7.705], [9.97, 1.032, 6.089], [5.452, 10.163, 7.805], [8.366, 7.775, 5.665], [2.388, 2.666, 10.104], [2.732, 6.909, 7.362], [10.28, 10.222, 13.813], [0.962, 0.732, 5.481], [4.568, 0.39, 13.815], [4.159, 0.979, 11.248], [1.015, 9.357, 13.274], [9.45, 2.54, 5.729], [2.49, 1.681, 7.219], [0.648, 8.396, 11.884], [7.912, 9.303, 6.006], [5.329, 7.702, 12.628], [6.723, 8.894, 9.905], [9.066, 6.73, 6.72], [6.495, 4.044, 15.824], [4.341, 6.862, 7.017], [4.889, 5.607, 6.112], [3.854, 10.402, 12.476], [9.337, 5.275, 6.038], [9.722, 3.71, 9.31], [5.394, 7.672, 14.225], [0.046, 7.358, 7.05], [2.476, 5.21, 10.608], [9.49, 4.683, 10.586], [7.828, 9.237, 7.64], [9.48, 9.39, 22.032], [1.385, 7.457, 17.295], [4.049, 5.6, 19.914], [0.092, 0.64, 21.753], [6.811, 7.639, 23.123], [5.66, 2.39, 23.563], [4.22, 2.388, 22.043], [2.852, 9.381, 23.505], [9.144, 9.371, 19.955], [0.408, 5.89, 23.568], [2.352, 3.906, 15.284], [5.66, 5.893, 23.563], [6.588, 2.444, 16.058], [9.201, 2.407, 19.911], [6.812, 4.14, 23.128], [2.85, 5.884, 23.517], [3.919, 9.306, 19.894], [0.093, 4.138, 21.756], [9.477, 2.39, 22.035], [2.318, 7.869, 19.434], [2.815, 0.638, 21.558], [5.34, 4.138, 21.747], [2.851, 2.38, 23.522], [6.802, 9.392, 18.968], [9.478, 5.89, 22.031], [3.984, 2.496, 19.843], [0.408, 2.387, 23.572], [5.945, 9.833, 16.12], [4.5, 0.584, 18.262], [1.37, 2.411, 19.773], [9.182, 7.373, 17.887], [5.249, 2.383, 17.821], [0.058, 5.895, 17.947], [7.706, 4.739, 15.063], [10.417, 5.508, 12.12], [5.342, 7.636, 21.737], [4.223, 5.886, 22.042], [2.818, 7.626, 21.557], [8.099, 2.393, 23.5], [8.02, 7.674, 19.418], [6.818, 2.286, 19.096], [1.363, 4.072, 17.722], [1.56, 7.635, 23.142], [1.558, 4.135, 23.148], [8.068, 4.14, 21.544], [8.109, 7.744, 15.343], [5.097, 5.867, 18.217], [8.068, 0.644, 21.543], [6.809, 0.64, 23.126], [1.431, 5.974, 19.505], [2.669, 0.732, 19.385], [8.099, 9.39, 23.493], [2.558, 4.11, 19.497], [3.861, 3.959, 17.753], [8.074, 0.575, 19.41], [2.815, 4.127, 21.564], [0.409, 9.387, 23.57], [4.225, 9.386, 22.035], [9.209, 0.851, 17.808], [1.56, 0.636, 23.144], [1.455, 9.618, 19.199], [0.096, 7.64, 21.748], [7.906, 4.178, 19.403], [5.66, 9.39, 23.556], [8.1, 5.894, 23.495], [3.799, 7.467, 18.152], [8.07, 7.638, 21.541], [6.7, 5.987, 19.449], [9.224, 5.85, 19.915], [5.338, 0.64, 21.741], [10.498, 2.437, 18.12], [4.998, 9.133, 17.966], [6.44, 8.152, 15.563], [9.149, 6.302, 13.195], [5.058, 4.466, 15.133], [3.258, 6.336, 15.434], [6.403, 4.435, 17.46], [2.512, 7.845, 15.89], [10.464, 2.67, 15.939], [2.601, 2.84, 16.701], [8.733, 1.655, 14.463], [4.418, 0.185, 15.525], [3.463, 9.33, 16.292], [1.513, 8.378, 14.49], [10.191, 9.301, 16.496], [1.824, 1.461, 17.559], [0.528, 4.13, 15.153], [8.75, 6.186, 14.909], [6.018, 7.399, 17.155], [0.251, 4.12, 13.393], [4.004, 1.836, 16.149]]}, "structure_after_r2SCAN": {"cell_angstrom": [10.5, 10.5, 29.0], "elements": "O O O O O Si Si O Si Si Si O Si Si O O O Si O Si Si O O Si Si Si O O O O O Si O O O O O O O O Si O O O Si O O O O O O O O Si O O O Si Si O Si Si Si O Si O Si O O O O O Hf O O O Hf O Hf O O O O O O O Hf O O O Hf Hf O O O O Hf O O O O O O Hf Hf O Hf O Hf O O Hf O O Hf Hf O O Hf O Hf O Hf O Hf O Hf O O Hf O Hf O O Hf O O O O O O O Hf Hf Al O O O O Al O Al Ba Al O O Ba O Al Al O O O", "tags": "1010110000001111001011010011000100110011101000010101110010110100101101102112222212121122122122212121111111122221112221122112111222121212212112111111111111111111111", "positions_angstrom": [[9.015, 7.76, 10.429], [6.463, 9.793, 5.428], [6.756, 7.913, 12.162], [7.145, 3.904, 5.808], [9.876, 5.458, 15.466], [9.342, 0.842, 9.201], [5.062, 9.721, 6.266], [4.737, 3.018, 6.352], [2.286, 0.317, 6.345], [1.471, 7.931, 7.614], [6.609, 5.971, 8.701], [3.157, 4.156, 8.082], [3.756, 4.974, 11.551], [7.397, 7.707, 10.711], [1.031, 8.099, 9.212], [3.027, 4.908, 12.978], [5.326, 6.929, 8.326], [5.747, 4.28, 6.543], [4.741, 6.232, 11.68], [3.699, 2.698, 7.541], [10.429, 8.59, 10.305], [4.471, 3.559, 11.073], [3.79, 0.089, 5.709], [3.277, 4.733, 14.56], [8.681, 3.822, 6.376], [6.807, 9.943, 8.695], [10.033, 10.135, 10.063], [4.256, 8.763, 11.791], [4.597, 8.189, 6.156], [6.177, 4.528, 8.094], [0.676, 4.201, 8.72], [3.89, 2.207, 10.289], [8.748, 3.639, 7.996], [8.982, 10.395, 5.488], [2.076, 10.027, 12.525], [6.937, 6.217, 10.236], [1.889, 9.407, 7.057], [8.011, 6.479, 7.98], [9.717, 2.233, 9.926], [7.697, 0.72, 9.2], [2.134, 4.099, 9.342], [4.516, 2.015, 8.76], [8.794, 3.921, 17.549], [9.978, 0.842, 7.705], [9.97, 1.032, 6.089], [5.452, 10.163, 7.805], [8.366, 7.775, 5.665], [2.326, 2.638, 10.044], [2.732, 6.909, 7.362], [10.156, 9.873, 13.672], [0.962, 0.732, 5.481], [4.411, 0.177, 13.584], [3.976, 0.827, 11.092], [0.915, 9.053, 13.158], [9.45, 2.54, 5.729], [2.49, 1.681, 7.219], [0.54, 8.084, 11.769], [7.912, 9.303, 6.006], [5.174, 7.604, 12.476], [6.661, 8.907, 9.894], [9.066, 6.73, 6.72], [6.178, 3.787, 15.504], [4.341, 6.862, 7.017], [4.889, 5.607, 6.112], [3.673, 10.206, 12.262], [9.337, 5.275, 6.038], [9.715, 3.735, 9.295], [5.077, 7.537, 14.067], [0.046, 7.358, 7.05], [2.513, 5.229, 10.466], [9.392, 4.804, 10.431], [7.828, 9.237, 7.64], [8.994, 9.143, 21.577], [1.023, 7.173, 17.008], [3.554, 5.411, 19.445], [-0.393, 0.394, 21.298], [6.325, 7.393, 22.668], [5.174, 2.143, 23.108], [3.735, 2.141, 21.588], [2.366, 9.135, 23.05], [8.701, 9.131, 19.482], [-0.078, 5.644, 23.113], [2.006, 3.737, 14.943], [5.175, 5.647, 23.108], [6.29, 2.197, 15.719], [8.767, 2.155, 19.444], [6.326, 3.894, 22.673], [2.365, 5.638, 23.061], [3.431, 9.063, 19.477], [-0.393, 3.892, 21.301], [8.991, 2.144, 21.58], [1.861, 7.594, 19.008], [2.329, 0.392, 21.102], [4.854, 3.891, 21.292], [2.366, 2.134, 23.066], [6.334, 9.234, 18.696], [8.993, 5.644, 21.576], [3.522, 2.275, 19.402], [-0.078, 2.141, 23.117], [5.642, 9.691, 15.899], [4.021, 0.371, 17.901], [0.908, 2.162, 19.31], [8.764, 7.161, 17.498], [4.768, 2.177, 17.524], [-0.439, 5.634, 17.607], [7.321, 4.639, 14.807], [10.216, 5.79, 11.929], [4.856, 7.39, 21.282], [3.737, 5.64, 21.587], [2.332, 7.379, 21.102], [7.613, 2.147, 23.045], [7.492, 7.431, 18.943], [6.364, 2.037, 18.726], [0.899, 3.848, 17.309], [1.074, 7.389, 22.687], [1.072, 3.888, 22.693], [7.582, 3.893, 21.088], [7.8, 7.655, 15.063], [4.618, 5.654, 17.768], [7.582, 0.398, 21.088], [6.323, 0.394, 22.671], [0.94, 5.708, 19.159], [2.163, 0.491, 18.951], [7.613, 9.144, 23.038], [2.07, 3.896, 19.067], [3.397, 3.74, 17.361], [7.665, 0.342, 18.972], [2.33, 3.881, 21.109], [-0.077, 9.141, 23.115], [3.739, 9.14, 21.579], [8.746, 0.644, 17.286], [1.074, 0.389, 22.689], [0.993, 9.357, 18.751], [-0.39, 7.394, 21.293], [7.414, 3.944, 18.969], [5.174, 9.143, 23.101], [7.614, 5.647, 23.04], [3.382, 7.292, 17.715], [7.584, 7.391, 21.086], [6.203, 5.723, 19.062], [8.737, 5.595, 19.457], [4.852, 0.393, 21.286], [10.028, 2.228, 17.648], [4.586, 8.958, 17.69], [6.156, 8.028, 15.369], [8.756, 6.263, 12.936], [4.747, 4.122, 14.784], [3.18, 6.025, 15.505], [5.967, 4.18, 17.125], [2.322, 7.551, 15.764], [10.068, 2.523, 15.455], [2.17, 2.591, 16.288], [8.266, 1.123, 14.382], [4.119, -0.007, 15.268], [3.15, 9.139, 15.983], [1.412, 7.971, 14.261], [9.988, 9.073, 16.27], [1.355, 1.208, 17.09], [0.175, 4.014, 14.758], [8.371, 6.061, 14.634], [5.764, 7.256, 16.972], [0.197, 4.344, 13.045], [3.619, 1.632, 15.801]]}, "run_times": ["melt and quench of 2 cells with the learned potential PET-MAD, 64 runs (163 atoms): 2,420 to 5,878 s each on 4 vCPUs (AMD EPYC, Intel Xeon).", "r²SCAN relaxation, 127 runs (163 atoms): 106 to 1,000 s each on 16 vCPUs (AMD EPYC, Intel Xeon).", "HSE06 single point, 4 runs (163 atoms): 404 to 1,352 s each on 16 vCPUs (AMD EPYC, Intel Xeon)."]}